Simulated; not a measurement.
{"formula": "PbO", "space_group": "Pbcm", "property": "second-order optical susceptibility", "method": {"name": "the symmetry of the structure as r²SCAN+rVV10 relaxed it, within 0.03 Å", "program": "dft", "known_error": "It is exact for that structure, but the relaxation can lose a weak distortion, and can't find one that the starting structure's symmetry forbids."}, "notes": ["The values leave out spin–orbit coupling.", "The remaining notes are on the crystal's structure and ground state.", "The crystal's relaxation began in space group Pca2_1 with 8 atoms in the primitive cell, and ended within 0.03 Å of the higher symmetry of space group Pbcm.", "The gap in r²SCAN+rVV10 is typically 20 to 30% too narrow, by our tests.", "With spin–orbit coupling a gap in r²SCAN+rVV10 is usually too narrow, so it needn't be nearer the real one than the gap without."], "structure": {"cell": {"a": 5.93, "b": 5.508, "c": 4.707}, "sites": [["Pb", "4d", 0.2298, 0.0109, 0.25], ["O", "4d", 0.133, 0.407, 0.25]], "relaxed_in": "r²SCAN+rVV10", "starting_structure": "a calculated one from the Materials Project"}, "values": {"powder_d_pm_per_V": 0.0, "largest_d_with_pump_and_harmonic_polarised_alike_pm_per_V": 0.0}, "ground_state": {"method": "r²SCAN+rVV10", "program": "dft", "energy_above_hull_meV_per_atom": 0, "magnetic_order": "none"}, "notes_on_the_results": {"notes": ["It is zero, since the crystal has an inversion centre."]}}